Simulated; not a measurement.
{"material": "HfO2 with In on 3.12% of the cation sites and Ta on 3.12% of the cation sites, stress-free", "series": ["Fluorite oxides with 1 In on cation sites and 1 Ta on cation sites, in a cell of 32 formula units, stress-free: the host changes", "HfO2 with 1 X on cation sites and 1 Ta on cation sites, in a cell of 32 formula units, stress-free: the element X changes", "HfO2 with n In on cation sites and n Ta on cation sites, in a cell of 32 formula units, stress-free: the number n changes"], "method": "Plane-wave PAW DFT in our DFT code, with static nuclei, in a neutral periodic cell of 32 formula units, Hf30InTaO64. Structures were searched with the learned potential PET-MAD, which also proposed the steps, and relaxed on r²SCAN+rVV10's forces at the k-point (¼, ¼, ¼). Values in r²SCAN, PBEsol and LDA are each relaxed again in that functional, on its own lattice, and HSE06's are single points on the r²SCAN+rVV10 structures. Energies, gaps and charges are taken on four k-points that include Γ, after a search for lower electronic states, which also tries spin in the main method, and in the others if the gap is narrow. A gap is between the last filled and the first empty level there, a defect's included. The smooth cutoff is centred at 570 eV, or 510 eV in HSE06. The cell's edges are free and its angles held, but for the monoclinic phase's own. The polar phase's long axis is a, its polar and spacer layers alternate along b, and its polar axis is c. Space groups are those of the pure oxides. Each phase was tested for a plateau by relaxing its atoms further, towards 0.001 eV/Å, and then its cell if they moved, and any fall of over 0.5 meV per formula unit was kept. The cations are in one fixed quasi-random arrangement. Coordinations are Hoppe's effective ones, with their weighted bond lengths. The search for the tetragonal phase leans against forms in which Hf and Zr lose their eighth bond, and of two searches for a sevenfold phase, one that keeps it whole is preferred to one that half collapses. Two cells' levels are lined up by the mean electrostatic potential at their O atoms. There is no vibrational, surface or interface energy.", "known_errors": ["The checks against measurements give mean differences, for r²SCAN+rVV10 unless another method is named. Our marks were set beforehand. A value's is in brackets, and changes between compositions or stresses have to be within 50% of their size, with 80% going the right way.", "The polar phase's lattice constants, against measured ones of HfO2 with Ce, Y or Zr and of ZrO2: 0.6% off on 16 values (mark 1%). This met our marks.", "The HSE06 gap, against a film of Hf0.5Zr0.5O2: 6% too high on 1 value (mark 10%). This met our marks.", "The tetragonal phase's energy over the monoclinic's at 0 K, against the heats of that change in hot HfO2 and ZrO2: 28% too high on 2 values (mark 30%); the change is 98% off. This missed our marks.", "Whether the dopants with which one lab found a high remanent polarisation (Y, La, Sr, Ba, Nd, Sm and Er) favour polar over monoclinic HfO2, at 6.25%, more than those with a low one (Al, Ga, In, Mg, Co and Ni): 42 of 42 pairs go the right way. This met our marks. The order within either group wasn't tested.", "Which way HfO2's phases move with more Y, Sr, Ba, Mg or Ce, against experiment: 5 of 6 go the right way. This met our marks. The wrong one is Mg's.", "Other dopants weren't checked, nor the effects of vacancies or strain.", "VASP's r²SCAN+rVV10 differs by 6% on 23 energies (of 36 meV per formula unit on average).", "In undoped crystals, on 33 energies (of 47 meV per formula unit on average), the differences from the RPA are 6% for r²SCAN+rVV10, 33% for r²SCAN, 13% for PBEsol, 35% for LDA and 50% for HSE06.", "A doped cell's stress-free phases are searched twice, the second time harder. So a lower form may remain.", "Another quasi-random arrangement of the dopants changed 84 energies between phases by 24% on average, and 28 meV per formula unit at most."], "doubts": ["Some of these results are doubtful; see the notes after them."], "energy_over_the_polar_phase_meV_per_formula_unit": {"monoclinic (P2₁/c)": {"r²SCAN+rVV10": -41.4, "r²SCAN": -58.6, "PBEsol": -57.6, "LDA": -46.6, "HSE06": -66.3, "methods_agree_on_the_sign": "yes"}, "antipolar orthorhombic (Pbca)": {"r²SCAN+rVV10": -20.0, "r²SCAN": -15.9, "PBEsol": -16.9, "LDA": -19.0, "HSE06": -13.1, "methods_agree_on_the_sign": "yes"}, "tetragonal (P4₂/nmc)": {"r²SCAN+rVV10": 77.8, "r²SCAN": 74.9, "PBEsol": 69.2, "LDA": 67.6, "HSE06": 72.4, "methods_agree_on_the_sign": "yes"}, "non-polar orthorhombic (Pbcn)": {"r²SCAN+rVV10": 55.4, "r²SCAN": 10.2, "PBEsol": 52.3, "LDA": 111.9, "HSE06": -15.0, "methods_agree_on_the_sign": "no"}}, "lowest_of_these": {"r²SCAN+rVV10": "monoclinic", "r²SCAN": "monoclinic", "PBEsol": "monoclinic", "LDA": "monoclinic", "HSE06": "monoclinic"}, "r²SCAN+rVV10_over_the_polar_phase_in_two_other_quasi_random_arrangements_searched_once_meV_per_formula_unit": [{"monoclinic": -42.3, "antipolar": -20.9, "tetragonal": 76.1, "Pbcn": 54.0}, {"monoclinic": -42.0, "antipolar": -18.9, "tetragonal": 77.7, "Pbcn": 54.6}], "changes": {"from": "HfO2, stress-free", "the monoclinic (P2₁/c) phase's energy over the polar phase's, in meV per formula unit": {"r²SCAN+rVV10": 2.8, "r²SCAN": 3.1, "PBEsol": 3.2, "LDA": 3.0, "HSE06": 3.0, "methods_agree_on_the_sign": "yes"}, "the antipolar orthorhombic (Pbca) phase's energy over the polar phase's, in meV per formula unit": {"r²SCAN+rVV10": -0.2, "r²SCAN": 0.1, "PBEsol": -0.2, "LDA": -0.4, "HSE06": 0.3, "methods_agree_on_the_sign": "too close to tell"}, "the tetragonal (P4₂/nmc) phase's energy over the polar phase's, in meV per formula unit": {"r²SCAN+rVV10": -3.5, "r²SCAN": -7.8, "PBEsol": -6.1, "LDA": -0.7, "HSE06": -4.8, "methods_agree_on_the_sign": "too close to tell"}, "the non-polar orthorhombic (Pbcn) phase's energy over the polar phase's, in meV per formula unit": {"r²SCAN+rVV10": -10.5, "r²SCAN": -10.2, "PBEsol": -10.3, "LDA": -11.1, "HSE06": -10.9, "methods_agree_on_the_sign": "yes"}, "the polar phase's gap, in eV": {"r²SCAN+rVV10": -0.76, "r²SCAN": -0.75, "PBEsol": -0.66, "LDA": -0.66, "HSE06": -0.77, "methods_agree_on_the_sign": "yes"}, "the polar phase's last filled and first empty levels, in eV": {"HSE06": [0.03, -0.75]}}, "phases": {"polar orthorhombic (Pca2₁)": {"search": "PET-MAD relaxed 51 starts, of which 51 kept this phase, and r²SCAN+rVV10 refined 2.", "r²SCAN+rVV10": {"a_b_c_A": [5.231, 5.017, 5.044], "volume_per_cation_site_A3": 33.1, "by_element": {"In": {"coordination": 6.7, "bond_A": 2.196, "bader_charge_e": 2.04}, "Hf": {"coordination": 6.8, "bond_A": 2.131, "bader_charge_e": 2.73}, "Ta": {"coordination": 6.6, "bond_A": 2.046, "bader_charge_e": 3.04}, "O": {"coordination": 3.4, "bond_A": 2.128, "bader_charge_e": -1.36}}, "mean_anion_shifts_from_fluorite_A": {"tetragonal_along_a": 0.352, "polar_along_c": 0.285, "antipolar_along_c": 0.286}, "rms_shift_from_the_pure_phase_A": 0.05}, "r²SCAN": {"a_b_c_A": [5.249, 5.028, 5.06]}, "PBEsol": {"a_b_c_A": [5.23, 5.017, 5.043]}, "LDA": {"a_b_c_A": [5.183, 4.976, 4.999]}, "gap_eV": {"r²SCAN+rVV10": 4.22, "r²SCAN": 4.23, "PBEsol": 3.72, "LDA": 3.71, "HSE06": 5.37}}, "monoclinic (P2₁/c)": {"search": "PET-MAD relaxed 51 starts, of which 51 kept this phase, and r²SCAN+rVV10 refined 2.", "r²SCAN+rVV10": {"a_b_c_A": [5.259, 5.089, 5.182], "angles_deg": [90.0, 90.0, 99.2], "volume_per_cation_site_A3": 34.22, "by_element": {"In": {"coordination": 6.6, "bond_A": 2.189, "bader_charge_e": 2.04}, "Hf": {"coordination": 6.7, "bond_A": 2.125, "bader_charge_e": 2.72}, "Ta": {"coordination": 6.6, "bond_A": 2.043, "bader_charge_e": 3.04}, "O": {"coordination": 3.4, "bond_A": 2.125, "bader_charge_e": -1.36}}}, "r²SCAN": {"a_b_c_A": [5.295, 5.112, 5.179], "angles_deg": [90.0, 90.0, 99.4]}, "PBEsol": {"a_b_c_A": [5.273, 5.097, 5.174], "angles_deg": [90.0, 90.0, 99.5]}, "LDA": {"a_b_c_A": [5.214, 5.047, 5.141], "angles_deg": [90.0, 90.0, 99.5]}, "gap_eV": {"r²SCAN+rVV10": 4.14, "r²SCAN": 4.1, "PBEsol": 3.6, "LDA": 3.62, "HSE06": 5.26}, "last_filled_and_first_empty_levels'_shifts_from_the_polar_phase_eV": {"HSE06": [0.04, -0.06]}}, "antipolar orthorhombic (Pbca)": {"search": "PET-MAD relaxed 51 starts, of which 51 kept this phase, and r²SCAN+rVV10 refined 2.", "r²SCAN+rVV10": {"a_b_c_A": [5.218, 4.99, 5.048], "volume_per_cation_site_A3": 32.86, "by_element": {"In": {"coordination": 6.8, "bond_A": 2.203, "bader_charge_e": 2.04}, "Hf": {"coordination": 6.8, "bond_A": 2.133, "bader_charge_e": 2.73}, "Ta": {"coordination": 6.7, "bond_A": 2.049, "bader_charge_e": 3.04}, "O": {"coordination": 3.4, "bond_A": 2.13, "bader_charge_e": -1.36}}}, "r²SCAN": {"a_b_c_A": [5.227, 5.005, 5.063]}, "PBEsol": {"a_b_c_A": [5.217, 4.99, 5.047]}, "LDA": {"a_b_c_A": [5.176, 4.948, 5.002]}, "gap_eV": {"r²SCAN+rVV10": 4.28, "r²SCAN": 4.27, "PBEsol": 3.77, "LDA": 3.77, "HSE06": 5.43}, "last_filled_and_first_empty_levels'_shifts_from_the_polar_phase_eV": {"HSE06": [-0.12, -0.06]}}, "tetragonal (P4₂/nmc)": {"search": "PET-MAD relaxed 67 starts, of which 66 kept this phase, and r²SCAN+rVV10 refined 12.", "r²SCAN+rVV10": {"a_b_c_A": [5.187, 5.051, 5.052], "volume_per_cation_site_A3": 33.09, "by_element": {"In": {"coordination": 5.9, "bond_A": 2.171, "bader_charge_e": 2.03}, "Hf": {"coordination": 6.5, "bond_A": 2.133, "bader_charge_e": 2.74}, "Ta": {"coordination": 5.4, "bond_A": 1.986, "bader_charge_e": 3.03}, "O": {"coordination": 3.2, "bond_A": 2.128, "bader_charge_e": -1.36}}, "rms_shift_from_the_pure_phase_A": 0.13, "share_of_Hf_and_Zr_with_eight_bonds_of_those_that_vacancies_allow": 1}, "r²SCAN": {"a_b_c_A": [5.201, 5.065, 5.091]}, "PBEsol": {"a_b_c_A": [5.167, 5.053, 5.085]}, "LDA": {"a_b_c_A": [5.113, 5.005, 5.004]}, "gap_eV": {"r²SCAN+rVV10": 4.51, "r²SCAN": 4.42, "PBEsol": 3.91, "LDA": 3.93, "HSE06": 5.66}, "last_filled_and_first_empty_levels'_shifts_from_the_polar_phase_eV": {"HSE06": [-0.12, 0.18]}}, "non-polar orthorhombic (Pbcn)": {"search": "PET-MAD relaxed 51 starts, of which 51 kept this phase, and r²SCAN+rVV10 refined 2.", "r²SCAN+rVV10": {"a_b_c_A": [5.717, 4.896, 5.204], "volume_per_cation_site_A3": 36.42, "by_element": {"In": {"coordination": 5.9, "bond_A": 2.149, "bader_charge_e": 2.04}, "Hf": {"coordination": 5.8, "bond_A": 2.08, "bader_charge_e": 2.74}, "Ta": {"coordination": 5.8, "bond_A": 1.989, "bader_charge_e": 3.06}, "O": {"coordination": 2.9, "bond_A": 2.078, "bader_charge_e": -1.36}}}, "r²SCAN": {"a_b_c_A": [5.742, 4.901, 5.221]}, "PBEsol": {"a_b_c_A": [5.72, 4.901, 5.2]}, "LDA": {"a_b_c_A": [5.65, 4.877, 5.148]}, "gap_eV": {"r²SCAN+rVV10": 4.82, "r²SCAN": 4.8, "PBEsol": 4.3, "LDA": 4.32, "HSE06": 5.96}, "last_filled_and_first_empty_levels'_shifts_from_the_polar_phase_eV": {"HSE06": [-0.36, 0.24]}}}, "r²SCAN+rVV10_structure_of_the_polar_phase": {"cell_A": [[10.463, 0.0, 0.0], [0.0, 10.034, 0.0], [0.0, 0.0, 10.089]], "fractional_positions": {"In": "0.0152 0.0058 0.0028", "Hf": "0.0172 0.0087 0.4991; 0.9838 0.2401 0.2492; 0.9846 0.2393 0.7506; 0.0156 0.5092 0.9995; 0.0155 0.5088 0.5007; 0.9821 0.7426 0.2519; 0.9831 0.7427 0.7510; 0.2334 0.0100 0.2497; 0.2325 0.0085 0.7499; 0.2639 0.2394 0.9967; 0.2666 0.2407 0.5000; 0.2337 0.5086 0.7508; 0.2672 0.7432 0.9984; 0.2660 0.7419 0.5013; 0.5157 0.0097 0.0003; 0.5168 0.0077 0.5000; 0.4858 0.2414 0.2517; 0.4837 0.2405 0.7500; 0.5166 0.5084 0.9993; 0.5169 0.5071 0.5010; 0.4835 0.7419 0.2490; 0.4846 0.7411 0.7495; 0.7345 0.0097 0.2485; 0.7343 0.0094 0.7506; 0.7666 0.2411 0.9996; 0.7678 0.2412 0.5005; 0.7333 0.5095 0.2499; 0.7345 0.5084 0.7500; 0.7670 0.7421 0.9991; 0.7656 0.7416 0.5007", "Ta": "0.2326 0.5095 0.2490", "O": "0.1345 0.1515 0.1287; 0.1181 0.1463 0.3759; 0.1328 0.1446 0.6236; 0.1225 0.1503 0.8721; 0.0695 0.4164 0.1879; 0.1877 0.4134 0.4238; 0.0676 0.4096 0.6789; 0.1845 0.4126 0.9333; 0.1386 0.6412 0.1285; 0.1179 0.6426 0.3732; 0.1337 0.6442 0.6248; 0.1168 0.6446 0.8761; 0.0688 0.9089 0.1916; 0.1866 0.9119 0.4334; 0.0660 0.9103 0.6794; 0.1873 0.9085 0.9270; 0.3822 0.1113 0.1253; 0.3678 0.1048 0.3752; 0.3830 0.1054 0.6243; 0.3683 0.1036 0.8747; 0.3131 0.3496 0.1872; 0.4354 0.3378 0.4330; 0.3158 0.3395 0.6809; 0.4325 0.3394 0.9320; 0.3792 0.6005 0.1278; 0.3613 0.6016 0.3713; 0.3836 0.6045 0.6237; 0.3680 0.6052 0.8750; 0.3180 0.8409 0.1790; 0.4350 0.8362 0.4312; 0.3168 0.8384 0.6812; 0.4364 0.8376 0.9324; 0.6321 0.1464 0.1252; 0.6177 0.1453 0.3748; 0.6334 0.1450 0.6247; 0.6153 0.1454 0.8753; 0.5656 0.4104 0.1810; 0.6847 0.4102 0.4308; 0.5662 0.4104 0.6812; 0.6831 0.4109 0.9310; 0.6310 0.6454 0.1251; 0.6147 0.6440 0.3753; 0.6333 0.6443 0.6250; 0.6180 0.6453 0.8747; 0.5652 0.9122 0.1824; 0.6847 0.9112 0.4312; 0.5654 0.9108 0.6807; 0.6835 0.9124 0.9325; 0.8796 0.1069 0.1258; 0.8683 0.1052 0.3744; 0.8838 0.1042 0.6236; 0.8623 0.1115 0.8708; 0.8185 0.3420 0.1811; 0.9362 0.3389 0.4318; 0.8171 0.3399 0.6802; 0.9358 0.3400 0.9327; 0.8839 0.6059 0.1252; 0.8658 0.6044 0.3759; 0.8835 0.6051 0.6251; 0.8673 0.6018 0.8751; 0.8151 0.8386 0.1822; 0.9348 0.8373 0.4330; 0.8148 0.8390 0.6808; 0.9307 0.8341 0.9283"}}, "notes_on_the_results": {"doubts": ["Of the Hf and Zr that could have eight bonds in the tetragonal cell, fewer keep them in r²SCAN (27%) and PBEsol (27%) than in r²SCAN+rVV10 (100%). So that cell has distorted there, and part of the difference between the functionals is one of structure."]}, "run_times": ["one phase's search with PET-MAD, and its r²SCAN+rVV10 relaxations in our DFT code, 20 runs (96 atoms): 92 to 1,781 s each on 8 vCPUs (AMD EPYC).", "tighter r²SCAN+rVV10 relaxations of the phases in our DFT code, 15 runs (96 atoms): 65 to 295 s each on 8 vCPUs (AMD EPYC, Intel Xeon).", "r²SCAN+rVV10 single points in our DFT code, with a search for lower electronic states and Bader charges (96 atoms): 1,154 s on 16 vCPUs (Intel Xeon).", "the phases, bands and saddle relaxed again in r²SCAN, in our DFT code, with steps from PET-MAD (96 atoms): 5,952 s on 8 vCPUs (Intel Xeon).", "tighter r²SCAN relaxations of the phases in our DFT code (96 atoms): 390 s on 8 vCPUs (Intel Xeon).", "r²SCAN single points in our DFT code, with a search for lower electronic states (96 atoms): 546 s on 16 vCPUs (AMD EPYC).", "the phases, bands and saddle relaxed again in PBEsol, in our DFT code, with steps from PET-MAD (96 atoms): 3,570 s on 8 vCPUs (Intel Xeon).", "tighter PBEsol relaxations of the phases in our DFT code (96 atoms): 1,172 s on 8 vCPUs (Intel Xeon).", "PBEsol single points in our DFT code, with a search for lower electronic states (96 atoms): 225 s on 16 vCPUs (AMD EPYC 9755).", "the phases, bands and saddle relaxed again in LDA, in our DFT code, with steps from PET-MAD (96 atoms): 3,887 s on 8 vCPUs (Intel Xeon).", "tighter LDA relaxations of the phases in our DFT code (96 atoms): 276 s on 8 vCPUs (Intel Xeon).", "LDA single points in our DFT code, with a search for lower electronic states (96 atoms): 85 s on 16 vCPUs (AMD EPYC).", "HSE06 single points in our DFT code, with a search for lower electronic states, 2 runs (96 atoms): 85 to 93 s each on one H100.", "r²SCAN+rVV10 single points in our DFT code, with a search for lower electronic states, 2 runs (96 atoms): 124 to 125 s each on 16 vCPUs (AMD EPYC)."]}